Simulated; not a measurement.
{"formula": "Na3GdMn3O3(AsO4)3", "space_group": "P6_3/m", "property": "refractive index and optical absorption", "method": {"name": "r²SCAN+U by independent particles, moved to HSE06's gap, without excitons, local fields, phonons or spin–orbit coupling", "program": "dft", "known_error": "We have no test on magnets, and in our tests on 54 other crystals with direct gaps over 1.2 eV, it missed the refractive index measured below the gap by 3% on average."}, "notes": ["In a magnet one shift for all transitions is crude, and those within an ion's own shell, which colour many such crystals, are missing. r²SCAN+U misplaces the f levels of Gd, so the transitions from or to them are unreliable.", "The onsets share the error of HSE06's gap. In our tests on 44 magnetic insulators of 3d metals, HSE06 missed the measured gap, mostly an edge of absorption, by 0.7 eV on average, and was usually too wide.", "The remaining notes are on the crystal's structure and ground state.", "In our tests on oxides, the gap in r²SCAN with a U missed measured ones by 0.5 eV on average, and was about as often too wide as too narrow.", "r²SCAN+U can choose the wrong magnetic order, or give one to a crystal that really has none."], "values": {"refractive_index_at_long_wavelengths": 1.84, "electronic_permittivity": 3.38, "refractive_index_at_589_nm": 1.89, "refractive_index_at_589_nm_by_polarisation": {"across c": 1.85, "along c": 1.96}, "birefringence_at_long_wavelengths": 0.094, "birefringence_at_589_nm": 0.113, "abbe_number": 21, "onset_of_direct_absorption_at_1_per_μm_eV": 3.2, "onset_above_band_gap_eV": 0.16, "onset_of_direct_absorption_at_10_per_μm_eV": 4.48, "direct_absorption_at_589_nm_per_μm": 0, "efficiency_of_an_ideal_solar_cell_0.5_μm_thick_by_direct_absorption_percent": 2.6}, "structure": {"cell": {"a": 11.101, "c": 5.994}, "sites": [["Na", "6h", 0.1031, 0.2635, 0.25], ["Gd", "2c", "1/3", "2/3", 0.25], ["Mn", "6g", 0.5, 0, 0], ["As", "6h", 0.3999, 0.2134, 0.25], ["O", "6h", 0.0876, 0.614, 0.25], ["O", "6h", 0.23, 0.1536, 0.25], ["O", "6h", 0.416, 0.0698, 0.25], ["O", "12i", 0.1764, 0.4847, 0.5196]], "relaxed_in": "r²SCAN+U (U = 1.7 eV on Mn)", "starting_structure": "a measured one from the Crystallography Open Database"}, "ground_state": {"method": "r²SCAN+U", "program": "dft", "energy_above_hull_meV_per_atom": 0, "magnetic_order": "ferromagnetic"}, "notes_on_the_results": {"notes": ["Every transition is moved up by 1.49 eV, which makes the least direct gap 3.14 eV, as in HSE06. The band gap in HSE06 is 3.04 eV, and without phonons nothing is absorbed between the two.", "The transition across r²SCAN+U's least direct gap, at H, is forbidden or nearly so: its Kane energy 2|p|²/m is under 0.01 eV. The first transition at that point whose mean Kane energy is 1 eV or more lies 1.35 eV higher.", "The polarisations' onsets lie close together: their spread, from where one reaches 1 per μm to where all do, is 0.04 eV.", "Up to 10 eV, the mean ε₂, smoothed by 0.1 eV, has peaks of 0.64 at 3.7 eV, 1.6 at 4.7 eV and 3.2 at 8.9 eV.", "Sunlight (AM1.5G) offers 1.6 mA/cm² above the band gap of 3.04 eV, of which a film 500 nm thick on a mirror, with no reflection at its front, absorbs 1.1 by direct transitions. With only the radiative loss of a perfect absorber with that gap, a film's efficiency would be 2.6%."]}, "run_times": {"this_property": ["HSE06 single point with band energies (50 atoms, 16 k-points, bands at 3 k-points, spin-polarised): 95 s on 32 vCPUs (AMD EPYC).", "r²SCAN+U single point with independent-particle optics (50 atoms, 112 k-points, 439 bands, k·p interpolation between the k-points, spin-polarised): 2.9 min on 16 vCPUs (AMD EPYC).", "r²SCAN+U single point with independent-particle optics (50 atoms, 112 k-points, 1 k-point for the optics, 123 empty bands, spin-polarised): 4.0 min on 16 vCPUs (AMD EPYC).", "Together these used 2.7 vCPU-hours."]}}